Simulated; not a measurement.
{"series": "Selective deposition: HfCpCl₃ [trichloro(cyclopentadienyl)hafnium], with no inhibitor, on two surfaces. The first is each member in turn, and the second is amorphous SiO₂ with 4.1 OH per nm²", "what_changes": "the first surface", "about": "These values are gathered from the members' own records, and the series may have further members that aren't given here. A pair of members is compared in the methods that have both. The methods disagree on it if two put it in opposite orders, each by more than any stated margin, and it's otherwise too close to tell if one is within that margin. Signs are counted likewise. A percentage is null where the mean size is within the margin. Agreement between methods doesn't show that they're right.", "quantities": [{"quantity": "log₁₀ of the precursor's uptake on the first surface over that on the second, at 250 °C", "methods_and_checks": ["Plane-wave PAW DFT, on periodic slabs. Learned potentials quenched any glass and proposed the poses and paths, and r²SCAN+rVV10 refined the lowest, so it gives the structures, bond lengths and charges. The other functionals' energies are single points on those structures, with hybrids only where the slab has a gap. A lower pose or path may exist, and only a few sorts of first reaction were searched. Rates are by transition-state theory, with the precursor at 10 Pa, and some vibrations only estimated. They can't exceed the collisions, so methods that reach that limit agree whatever their barriers. The precursor's uptake is how often an empty site gains it for at least a second. Where the bound molecule stays that long, every collision is assumed to count, less any that a calculated saddle before that state turns back. Otherwise it's the collisions times the chance of its likeliest reaction that leaves its central atom there. It has a range where a product can fall back or carry that atom off, or where the whole molecule, if it ignored its neighbours, would fill most sites but leaves within a second, as the further step that uses that state up takes a second or no time. Where r²SCAN+rVV10 has a by-product leave within that second, its calculated exit is the further step, and gives no range. A method that gives a member such a range has no value for it, so the tallies leave it out, and can overstate the agreement. An H that splits off on a metal is assumed not to return. rev-vdW-DF2 and optB88-vdW are close kin, so their agreement shows little. A star marks what is bound to the surface, and ·H a molecule or ligand that has taken up a hydrogen. This method's transition states missed our check against measurements: r²SCAN+rVV10 put 18 of 19, mostly of small molecules on silicon and metals, lower against the gas than experiments do, and was off by 0.38 eV on average (76% of their mean size, or 3.7 decades in a rate at 250 °C), and rev-vdW-DF2 by 0.30 eV (59%). A second check judged r²SCAN+rVV10's mean errors by pass marks that we fixed beforehand. Its measurements are mostly of small molecules, and its desorptions mostly of weakly bound ones, near 200 K. The 55 free-energy barriers to desorption from metals were 22% off, mostly too high, which passes, but is no better than guessing one value for all (rev-vdW-DF2 was 30% off, mostly too low, and misses). Without Au and Ag r²SCAN+rVV10's error is 32%, which would miss. The 31 on bare oxides and graphite were 18% off, which passes (rev-vdW-DF2 was 29% off, and misses). The 20 prefactors of desorption were 1.5 decades off, mostly too high, which only just passes, but is no better than guessing one value for all. The 16 free-energy barriers to a first reaction on metals were 26% off, mostly too low, which misses (rev-vdW-DF2 was 26% off, mostly too low, and misses). The 14 free-energy barriers to a layer's decomposition on metals were 51% off, mostly too high, which misses, and is no better than guessing one value for all (rev-vdW-DF2 was 50% off, and misses). The worst was four times too high, in a perfect layer that left its fragments no free site, and 3 more layers gave no value. The 10 chances that a precursor reacts at a collision were 4.2 decades off, too high in 8, which misses, and is no better than guessing one value for all (rev-vdW-DF2 was 4.0 decades off, too high in 8, and misses). About half of those references are our estimates from the dose that saturates a face, whereas the calculation is for its best site. The 12 chances that H₂ or CH₄ reacts at a collision with a metal were 1.6 decades off, too high in 12, which passes (rev-vdW-DF2 was 1.0 decades off, too high in 10, and passes). The 43 full layers' densities were 27% off, which misses. On metals the outcome was right for 42 of 43 molecules that react on heating, and 18 of 27 that leave whole, which misses. Another 5 of its slowest cases hadn't ended. No rate was checked for a precursor of Mo, Ru or Hf, on a native oxide, or for any precursor on a layer. Such calculations failed our test of whether they predict a measured selectivity. A kinetic rule, which we fixed beforehand, turned their energies into a call of growth on one surface, on the other, or with no selectivity. It was right for 22 of 50 published cases (44%), where always saying “no selectivity” is right for 25. Of the 25 selective cases it got 6 and had 3 backwards, and it called 9 of the other 25 selective. Where all the functionals agreed it was right for 19 of 38. On 24 further cases it got 11, as does that same guess. This tests the slabs, the energies and that rule together, and says nothing of any one energy's accuracy. The simpler comparisons of rates that are given here weren't tested themselves, and neither they nor the methods' agreement should be read as a forecast of whether or where a film grows. Each surface is one small, ideal patch, which is taken to stay as it is. A rate is that of the most reactive site that was found, however scarce, so a face with few such sites can seem as reactive as one with many. Steps, grain boundaries, dirt, later reactions, the precursor's decomposition in the gas and the growth of nuclei are left out, so a ratio of first steps' rates isn't a film's selectivity."], "members": [{"member": "Cu₂O(100) with 5.6 bridging OH per nm² (a model of copper's native oxide)", "note": "By r²SCAN+rVV10, on oxidised Cu the precursor is taken up by reacting (O–H* + HfCpCl₃ → O–Hf(C₅H₅)Cl₂* + HCl), at about 10^4 s⁻¹. On SiO₂ the precursor is taken up by reacting (O–H* + HfCpCl₃ → O–Hf(C₅H₅)Cl₂* + HCl), at about 10^2 s⁻¹. On SiO₂ that reaction may have an easier way than the one that is given, so the rate may be too low. Its calculated uptake is at least tenfold faster on oxidised Cu by r²SCAN+rVV10, rev-vdW-DF2 and HSE06-D3(BJ), but within tenfold on the two by optB88-vdW. It's over 1 s⁻¹ on both by all 4 methods. Its binding on oxidised Cu has these doubts. The face has rearranged under the bound molecule, in that 1 of its Cu–O bonds parted. The binding includes that, and no barrier to it was searched for. Its reaction on SiO₂ has these doubts. Another proposed path, which might be lower, came to nothing in DFT. A path with a saddle 0.38 eV lower was passed over, for its poorer product or its other stages.", "r²SCAN+rVV10": 2.2, "optB88-vdW": 0.7}, {"member": "Si(100)-(2×1), with one H on each dimer atom", "note": "By r²SCAN+rVV10, on H-terminated Si the precursor is taken up by reacting (Si–H* + HfCpCl₃ → Si–HfCl₃* + CpH), at under 10^-10 s⁻¹, or at about 10^-9 s⁻¹ if the product of another path (Si–H* + HfCpCl₃ → Si–Cl* + HfH(C₅H₅)Cl₂), which can fall back or desorb, is used up at once. On H-terminated Si that reaction may have an easier way than the one that is given, so the rate may be too low. On SiO₂ the precursor is taken up by reacting (O–H* + HfCpCl₃ → O–Hf(C₅H₅)Cl₂* + HCl), at about 10^2 s⁻¹. On SiO₂ that reaction may have an easier way than the one that is given, so the rate may be too low. Its calculated uptake is at least tenfold faster on SiO₂ by all 5 methods. Its reaction on H-terminated Si has these doubts. Its saddle is very loose, or another motion's. Its reaction on SiO₂ has these doubts. Another proposed path, which might be lower, came to nothing in DFT. A path with a saddle 0.38 eV lower was passed over, for its poorer product or its other stages. Our H-terminated Si(100) is taken to keep all its H, but a dimer's loss of H₂ costs only 2.2 eV on average in r²SCAN+rVV10. So a hot face has some bare dimers, whose reactions are left out, and can outweigh those that are given."}, {"member": "TiN(111), with a full layer of O in the places of the next N, and H on one O in three", "note": "By r²SCAN+rVV10, on oxidised TiN the precursor is taken up by reacting (O–H* + HfCpCl₃ → O–Hf(C₅H₅)Cl₂* + HCl), at about 10^-1 s⁻¹. On oxidised TiN that reaction may have an easier way than the one that is given, so the rate may be too low. On SiO₂ the precursor is taken up by reacting (O–H* + HfCpCl₃ → O–Hf(C₅H₅)Cl₂* + HCl), at about 10^2 s⁻¹. On SiO₂ that reaction may have an easier way than the one that is given, so the rate may be too low. Its calculated uptake is at least tenfold faster on SiO₂ by all 3 methods. It's over 1 s⁻¹ on both by optB88-vdW. Its reaction on oxidised TiN has these doubts. Another proposed path, which might be lower, came to nothing in DFT. Its reaction on SiO₂ has these doubts. Another proposed path, which might be lower, came to nothing in DFT. A path with a saddle 0.38 eV lower was passed over, for its poorer product or its other stages. Our oxidised TiN ends in a closed, ordered layer, in which each O is bonded to three Ti, with no terminal OH or open Ti. In r²SCAN+rVV10 at 250 °C, eight inhibitors reacted 3 to 26 decades more slowly on it than on our amorphous TiO₂, so a real, disordered oxide on TiN may be far more reactive.", "r²SCAN+rVV10": -2.7, "rev-vdW-DF2": -3.2, "optB88-vdW": -2.9}, {"member": "a disordered RuO₂ layer on Ru(0001), with 3.8 OH per nm² (a model of ruthenium's native oxide)", "note": "By r²SCAN+rVV10, on oxidised Ru the precursor binds by 2.3 eV and stays, and is assumed to be taken up at every collision, which is an upper limit, as any barrier on its way in is left out. On SiO₂ the precursor is taken up by reacting (O–H* + HfCpCl₃ → O–Hf(C₅H₅)Cl₂* + HCl), at about 10^2 s⁻¹. On SiO₂ that reaction may have an easier way than the one that is given, so the rate may be too low. Its calculated uptake is at least tenfold faster on oxidised Ru by all 3 methods. It's over 1 s⁻¹ on both by all 3 methods. Its binding on oxidised Ru has these doubts. In r²SCAN+rVV10 the sizes of the face's moments grow by 4 μB in all under the bound molecule, and the binding includes that change. The single point of the bound molecule has a force of 0.27 eV/Å, where the run that made its structure had 0.02. Its reaction on SiO₂ has these doubts. Another proposed path, which might be lower, came to nothing in DFT. A path with a saddle 0.38 eV lower was passed over, for its poorer product or its other stages.", "r²SCAN+rVV10": 2.2, "rev-vdW-DF2": 2.8, "optB88-vdW": 1.0}, {"member": "amorphous MoO₃ with 4.1 OH per nm² (a model of molybdenum's native oxide)", "note": "By r²SCAN+rVV10, on oxidised Mo the precursor is taken up by reacting (O–H* + HfCpCl₃ → O–Hf(C₅H₅)Cl₂* + HCl), at about 10^2 s⁻¹, or at very roughly 10^3 s⁻¹ if the product of another path (HfCpCl₃ → Hf(C₅H₅)Cl₂* + Cl*), which can fall back, is used up at once. On SiO₂ the precursor is taken up by reacting (O–H* + HfCpCl₃ → O–Hf(C₅H₅)Cl₂* + HCl), at about 10^2 s⁻¹. On SiO₂ that reaction may have an easier way than the one that is given, so the rate may be too low. Its calculated uptake is within tenfold on the two by r²SCAN+rVV10, rev-vdW-DF2 and optB88-vdW, but left undecided between the two by HSE06-D3(BJ). It's over 1 s⁻¹ on both by all 4 methods. Its binding on oxidised Mo has these doubts. D3's coefficients for Mo switch near these structures, by a step of about 0.18 eV for each such atom, so HSE06-D3(BJ)'s values are less sure. Its reaction on SiO₂ has these doubts. Another proposed path, which might be lower, came to nothing in DFT. A path with a saddle 0.38 eV lower was passed over, for its poorer product or its other stages.", "rev-vdW-DF2": 0.1, "optB88-vdW": -0.6}, {"member": "amorphous Si₃N₄ with 4.3 NH₂ and 4.3 NH per nm²", "note": "By r²SCAN+rVV10, on Si₃N₄ the precursor is taken up by reacting (N–H* + HfCpCl₃ → N–Hf(C₅H₅)Cl₂* + HCl), at about 10^2 s⁻¹. On SiO₂ the precursor is taken up by reacting (O–H* + HfCpCl₃ → O–Hf(C₅H₅)Cl₂* + HCl), at about 10^2 s⁻¹. On SiO₂ that reaction may have an easier way than the one that is given, so the rate may be too low. Its calculated uptake is within tenfold on the two by r²SCAN+rVV10, rev-vdW-DF2 and optB88-vdW, but at least tenfold faster on Si₃N₄ by HSE06-D3(BJ) and ωB97M-V. It's over 1 s⁻¹ on both by all 5 methods. Its reaction on Si₃N₄ has these doubts. At its path's end the HCl has given its proton to another atom, so its desorption energy includes its forming again. Its reaction on SiO₂ has these doubts. Another proposed path, which might be lower, came to nothing in DFT. A path with a saddle 0.38 eV lower was passed over, for its poorer product or its other stages.", "r²SCAN+rVV10": 0.5, "rev-vdW-DF2": 0.0, "optB88-vdW": -0.5, "HSE06-D3(BJ)": 1.2, "ωB97M-V": 1.9}, {"member": "amorphous WO₃ with 4.1 OH per nm² (a model of tungsten's native oxide)", "note": "By r²SCAN+rVV10, on oxidised W the precursor is taken up by reacting (O–H* + HfCpCl₃ → O–Hf(C₅H₅)Cl₂* + HCl), at about 10^3 s⁻¹. On SiO₂ the precursor is taken up by reacting (O–H* + HfCpCl₃ → O–Hf(C₅H₅)Cl₂* + HCl), at about 10^2 s⁻¹. On SiO₂ that reaction may have an easier way than the one that is given, so the rate may be too low. Its calculated uptake is at least tenfold faster on oxidised W by r²SCAN+rVV10 and ωB97M-V, but within tenfold on the two by rev-vdW-DF2, optB88-vdW and HSE06-D3(BJ). It's over 1 s⁻¹ on both by all 5 methods. Its binding on oxidised W has these doubts. D3's coefficients for W switch near these structures, by a step of about 0.13 eV for each such atom, so HSE06-D3(BJ)'s values are less sure. Its reaction on oxidised W has these doubts. Another proposed path, which might be lower, came to nothing in DFT. Its reaction on SiO₂ has these doubts. Another proposed path, which might be lower, came to nothing in DFT. A path with a saddle 0.38 eV lower was passed over, for its poorer product or its other stages.", "rev-vdW-DF2": 0.4, "optB88-vdW": 0.3, "HSE06-D3(BJ)": 0.6, "ωB97M-V": 1.4}, {"member": "bare C54-TiSi₂(001)", "note": "By r²SCAN+rVV10, on TiSi₂(001) the precursor binds by 3.0 eV and stays, and is assumed to be taken up at every collision, which is an upper limit, as any barrier on its way in is left out. On TiSi₂(001) the face has to rearrange to reach its bound state. On SiO₂ the precursor is taken up by reacting (O–H* + HfCpCl₃ → O–Hf(C₅H₅)Cl₂* + HCl), at about 10^2 s⁻¹. On SiO₂ that reaction may have an easier way than the one that is given, so the rate may be too low. Its calculated uptake is at least tenfold faster on TiSi₂(001) by all 3 methods. It's over 1 s⁻¹ on both by all 3 methods. Its binding on TiSi₂(001) has these doubts. The face has rearranged under the bound molecule, in that 3 of its Si–Si and 3 of its Ti–Si bonds parted. The binding includes that, and no barrier to it was searched for. Its reaction on SiO₂ has these doubts. Another proposed path, which might be lower, came to nothing in DFT. A path with a saddle 0.38 eV lower was passed over, for its poorer product or its other stages.", "r²SCAN+rVV10": 2.2, "rev-vdW-DF2": 3.1, "optB88-vdW": 1.0}, {"member": "bare Co(0001)", "note": "By r²SCAN+rVV10, on Co(0001) the precursor binds by 2.2 eV and stays, and is assumed to be taken up at every collision, which is an upper limit, as any barrier on its way in is left out. On SiO₂ the precursor is taken up by reacting (O–H* + HfCpCl₃ → O–Hf(C₅H₅)Cl₂* + HCl), at about 10^2 s⁻¹. On SiO₂ that reaction may have an easier way than the one that is given, so the rate may be too low. Its calculated uptake is at least tenfold faster on Co(0001) by all 3 methods. It's over 1 s⁻¹ on both by all 3 methods. Its reaction on SiO₂ has these doubts. Another proposed path, which might be lower, came to nothing in DFT. A path with a saddle 0.38 eV lower was passed over, for its poorer product or its other stages.", "r²SCAN+rVV10": 2.2, "rev-vdW-DF2": 3.0, "optB88-vdW": 1.0}, {"member": "bare Cu(111)", "note": "By r²SCAN+rVV10, on Cu(111) the precursor is taken up by reacting (HfCpCl₃ → Hf(C₅H₅)Cl₂* + Cl*), at about 10^-2 s⁻¹, or at about 10^4 s⁻¹ if that product, which can fall back, is used up at once. On SiO₂ the precursor is taken up by reacting (O–H* + HfCpCl₃ → O–Hf(C₅H₅)Cl₂* + HCl), at about 10^2 s⁻¹. On SiO₂ that reaction may have an easier way than the one that is given, so the rate may be too low. Its calculated uptake is left undecided between the two by all 3 methods. Its reaction on SiO₂ has these doubts. Another proposed path, which might be lower, came to nothing in DFT. A path with a saddle 0.38 eV lower was passed over, for its poorer product or its other stages."}, {"member": "bare Mo(110)", "note": "By r²SCAN+rVV10, on Mo(110) the precursor binds by 3.2 eV and stays, and is assumed to be taken up at every collision, which is an upper limit, as any barrier on its way in is left out. On Mo(110) its bound state already has a bond far longer than in the gas, and so is partly reacted. On SiO₂ the precursor is taken up by reacting (O–H* + HfCpCl₃ → O–Hf(C₅H₅)Cl₂* + HCl), at about 10^2 s⁻¹. On SiO₂ that reaction may have an easier way than the one that is given, so the rate may be too low. Its calculated uptake is at least tenfold faster on Mo(110) by all 3 methods. It's over 1 s⁻¹ on both by all 3 methods. Its binding on Mo(110) has these doubts. The bound molecule has a bond far longer than in the gas (Hf–Cl, by 27%), so it's only loosely called whole. Its reaction on SiO₂ has these doubts. Another proposed path, which might be lower, came to nothing in DFT. A path with a saddle 0.38 eV lower was passed over, for its poorer product or its other stages.", "r²SCAN+rVV10": 2.2, "rev-vdW-DF2": 3.1, "optB88-vdW": 1.0}, {"member": "bare Pt(111)", "note": "By r²SCAN+rVV10, on Pt(111) the precursor is taken up by reacting (HfCpCl₃ → HfCl₃* + C₅H₅*), at about 10^4 s⁻¹. On Pt(111) part of that reaction's way has no calculated top, so the rate may be too high. On SiO₂ the precursor is taken up by reacting (O–H* + HfCpCl₃ → O–Hf(C₅H₅)Cl₂* + HCl), at about 10^2 s⁻¹. On SiO₂ that reaction may have an easier way than the one that is given, so the rate may be too low. Its calculated uptake is at least tenfold faster on Pt(111) by all 3 methods. It's over 1 s⁻¹ on both by all 3 methods. Its binding on Pt(111) has these doubts. The program warned of the electronic state or energy of the bound molecule (unconfirmed nonmagnetic state). Its reaction on Pt(111) has these doubts. Another proposed path, which might be lower, came to nothing in DFT. One of its bonds parts where no saddle was located, so its saddle is that of another stage. Its reaction on SiO₂ has these doubts. Another proposed path, which might be lower, came to nothing in DFT. A path with a saddle 0.38 eV lower was passed over, for its poorer product or its other stages.", "r²SCAN+rVV10": 2.2, "rev-vdW-DF2": 3.0, "optB88-vdW": 1.0}, {"member": "bare TiN(100)", "note": "By r²SCAN+rVV10, on TiN(100) the precursor binds by 2.6 eV and stays, and is assumed to be taken up at every collision, which is an upper limit, as any barrier on its way in is left out. On SiO₂ the precursor is taken up by reacting (O–H* + HfCpCl₃ → O–Hf(C₅H₅)Cl₂* + HCl), at about 10^2 s⁻¹. On SiO₂ that reaction may have an easier way than the one that is given, so the rate may be too low. Its calculated uptake is at least tenfold faster on TiN(100) by all 3 methods. It's over 1 s⁻¹ on both by all 3 methods. Its reaction on SiO₂ has these doubts. Another proposed path, which might be lower, came to nothing in DFT. A path with a saddle 0.38 eV lower was passed over, for its poorer product or its other stages.", "r²SCAN+rVV10": 2.2, "rev-vdW-DF2": 3.1, "optB88-vdW": 1.0}, {"member": "bare W(110)", "note": "By r²SCAN+rVV10, on W(110) the precursor binds by 3.3 eV and stays, and is assumed to be taken up at every collision, which is an upper limit, as any barrier on its way in is left out. On W(110) its bound state already has a bond far longer than in the gas, and so is partly reacted. On SiO₂ the precursor is taken up by reacting (O–H* + HfCpCl₃ → O–Hf(C₅H₅)Cl₂* + HCl), at about 10^2 s⁻¹. On SiO₂ that reaction may have an easier way than the one that is given, so the rate may be too low. Its calculated uptake is at least tenfold faster on W(110) by all 3 methods. It's over 1 s⁻¹ on both by all 3 methods. Its binding on W(110) has these doubts. The bound molecule has a bond far longer than in the gas (Hf–Cl, by 20%), so it's only loosely called whole. Its reaction on SiO₂ has these doubts. Another proposed path, which might be lower, came to nothing in DFT. A path with a saddle 0.38 eV lower was passed over, for its poorer product or its other stages.", "r²SCAN+rVV10": 2.2, "rev-vdW-DF2": 3.1, "optB88-vdW": 1.0}, {"member": "bare cubic TaN(100), distorted", "note": "By r²SCAN+rVV10, on TaN(100) the precursor binds by 3.7 eV and stays, and is assumed to be taken up at every collision, which is an upper limit, as any barrier on its way in is left out. On SiO₂ the precursor is taken up by reacting (O–H* + HfCpCl₃ → O–Hf(C₅H₅)Cl₂* + HCl), at about 10^2 s⁻¹. On SiO₂ that reaction may have an easier way than the one that is given, so the rate may be too low. Its calculated uptake is at least tenfold faster on TaN(100) by all 3 methods. It's over 1 s⁻¹ on both by all 3 methods. Its binding on TaN(100) has these doubts. The program warned of the electronic state or energy of the bound molecule (changed order). Its reaction on SiO₂ has these doubts. Another proposed path, which might be lower, came to nothing in DFT. A path with a saddle 0.38 eV lower was passed over, for its poorer product or its other stages. Our TaN(100) has only three planes, which may be too few. ", "r²SCAN+rVV10": 2.2, "rev-vdW-DF2": 3.1, "optB88-vdW": 1.0}, {"member": "wurtzite CoO(0001) with 5.7 bridging OH per nm² (a model of cobalt's native oxide)", "note": "By r²SCAN+rVV10, on oxidised Co the precursor binds by 2.7 eV and stays, and is assumed to be taken up at every collision, which is an upper limit, as any barrier on its way in is left out. On oxidised Co the face has to rearrange to reach its bound state. On SiO₂ the precursor is taken up by reacting (O–H* + HfCpCl₃ → O–Hf(C₅H₅)Cl₂* + HCl), at about 10^2 s⁻¹. On SiO₂ that reaction may have an easier way than the one that is given, so the rate may be too low. Its calculated uptake is at least tenfold faster on oxidised Co by all 4 methods. It's over 1 s⁻¹ on both by all 4 methods. Its binding on oxidised Co has these doubts. The face has rearranged under the bound molecule, in that 2 of its Co–O bonds parted. The binding includes that, and no barrier to it was searched for. Its reaction on SiO₂ has these doubts. Another proposed path, which might be lower, came to nothing in DFT. A path with a saddle 0.38 eV lower was passed over, for its poorer product or its other stages. On the cobalt oxide, rev-vdW-DF2 and optB88-vdW nearly close the slab's gap (to 0.1 and 0.2 eV, against 0.9 in r²SCAN+rVV10 and 2.6 in HSE06-D3(BJ)), so their values there deserve less trust. For two layers' loss by heat they put the products 0.4 to 1.1 eV (18 to 36%) below r²SCAN+rVV10's, where HSE06-D3(BJ) put them 0.3 eV above.", "r²SCAN+rVV10": 2.2, "rev-vdW-DF2": 3.1, "optB88-vdW": 1.0}]}, {"quantity": "the precursor's binding energy on the first clean surface less that on the second, in eV, which is negative where the first binds it more strongly", "methods_and_checks": ["Plane-wave PAW DFT, on periodic slabs. Learned potentials quenched any glass and proposed the poses and paths, and r²SCAN+rVV10 refined the lowest, so it gives the structures, bond lengths and charges. The other functionals' energies are single points on those structures, with hybrids only where the slab has a gap. A lower pose or path may exist, and only a few sorts of first reaction were searched. This method's transition states missed our check against measurements: r²SCAN+rVV10 put 18 of 19, mostly of small molecules on silicon and metals, lower against the gas than experiments do, and was off by 0.38 eV on average (76% of their mean size, or 3.7 decades in a rate at 250 °C), and rev-vdW-DF2 by 0.30 eV (59%). A second check judged r²SCAN+rVV10's mean errors by pass marks that we fixed beforehand. Its measurements are mostly of small molecules, and its desorptions mostly of weakly bound ones, near 200 K. The 55 free-energy barriers to desorption from metals were 22% off, mostly too high, which passes, but is no better than guessing one value for all (rev-vdW-DF2 was 30% off, mostly too low, and misses). Without Au and Ag r²SCAN+rVV10's error is 32%, which would miss. The 31 on bare oxides and graphite were 18% off, which passes (rev-vdW-DF2 was 29% off, and misses). The 20 prefactors of desorption were 1.5 decades off, mostly too high, which only just passes, but is no better than guessing one value for all. The 16 free-energy barriers to a first reaction on metals were 26% off, mostly too low, which misses (rev-vdW-DF2 was 26% off, mostly too low, and misses). The 14 free-energy barriers to a layer's decomposition on metals were 51% off, mostly too high, which misses, and is no better than guessing one value for all (rev-vdW-DF2 was 50% off, and misses). The worst was four times too high, in a perfect layer that left its fragments no free site, and 3 more layers gave no value. The 10 chances that a precursor reacts at a collision were 4.2 decades off, too high in 8, which misses, and is no better than guessing one value for all (rev-vdW-DF2 was 4.0 decades off, too high in 8, and misses). About half of those references are our estimates from the dose that saturates a face, whereas the calculation is for its best site. The 12 chances that H₂ or CH₄ reacts at a collision with a metal were 1.6 decades off, too high in 12, which passes (rev-vdW-DF2 was 1.0 decades off, too high in 10, and passes). The 43 full layers' densities were 27% off, which misses. On metals the outcome was right for 42 of 43 molecules that react on heating, and 18 of 27 that leave whole, which misses. Another 5 of its slowest cases hadn't ended. No rate was checked for a precursor of Mo, Ru or Hf, on a native oxide, or for any precursor on a layer. These are calculated steps on ideal slabs, and no forecast of whether or where a film grows, even where the methods agree. A rule that we built on such steps called 22 of 50 published cases of selective deposition rightly (44%), where always saying “no selectivity” gets 25."], "members": [{"member": "Cu₂O(100) with 5.6 bridging OH per nm² (a model of copper's native oxide)", "note": "Its binding on oxidised Cu has these doubts. The face has rearranged under the bound molecule, in that 1 of its Cu–O bonds parted. The binding includes that, and no barrier to it was searched for.", "r²SCAN+rVV10": -0.36, "rev-vdW-DF2": -0.21, "optB88-vdW": -0.14, "HSE06-D3(BJ)": -0.41}, {"member": "Si(100)-(2×1), with one H on each dimer atom", "note": "Our H-terminated Si(100) is taken to keep all its H, but a dimer's loss of H₂ costs only 2.2 eV on average in r²SCAN+rVV10. So a hot face has some bare dimers, whose reactions are left out, and can outweigh those that are given.", "r²SCAN+rVV10": 0.67, "rev-vdW-DF2": 0.4, "optB88-vdW": 0.49, "HSE06-D3(BJ)": 0.51, "ωB97M-V": 0.67}, {"member": "TiN(111), with a full layer of O in the places of the next N, and H on one O in three", "note": "Our oxidised TiN ends in a closed, ordered layer, in which each O is bonded to three Ti, with no terminal OH or open Ti. In r²SCAN+rVV10 at 250 °C, eight inhibitors reacted 3 to 26 decades more slowly on it than on our amorphous TiO₂, so a real, disordered oxide on TiN may be far more reactive.", "r²SCAN+rVV10": 0.21, "rev-vdW-DF2": 0.03, "optB88-vdW": 0.1}, {"member": "a disordered RuO₂ layer on Ru(0001), with 3.8 OH per nm² (a model of ruthenium's native oxide)", "note": "Its binding on oxidised Ru has these doubts. In r²SCAN+rVV10 the sizes of the face's moments grow by 4 μB in all under the bound molecule, and the binding includes that change. The single point of the bound molecule has a force of 0.27 eV/Å, where the run that made its structure had 0.02.", "r²SCAN+rVV10": -1.2, "rev-vdW-DF2": -0.74, "optB88-vdW": -0.77}, {"member": "amorphous MoO₃ with 4.1 OH per nm² (a model of molybdenum's native oxide)", "note": "Its binding on oxidised Mo has these doubts. D3's coefficients for Mo switch near these structures, by a step of about 0.18 eV for each such atom, so HSE06-D3(BJ)'s values are less sure.", "r²SCAN+rVV10": 0.0, "rev-vdW-DF2": -0.1, "optB88-vdW": -0.09, "HSE06-D3(BJ)": 0.3}, {"member": "amorphous Si₃N₄ with 4.3 NH₂ and 4.3 NH per nm²", "r²SCAN+rVV10": -0.34, "rev-vdW-DF2": -0.43, "optB88-vdW": -0.37, "HSE06-D3(BJ)": -0.53, "ωB97M-V": -0.36}, {"member": "amorphous WO₃ with 4.1 OH per nm² (a model of tungsten's native oxide)", "note": "Its binding on oxidised W has these doubts. D3's coefficients for W switch near these structures, by a step of about 0.13 eV for each such atom, so HSE06-D3(BJ)'s values are less sure.", "r²SCAN+rVV10": -0.09, "rev-vdW-DF2": -0.15, "optB88-vdW": -0.16, "HSE06-D3(BJ)": -0.16, "ωB97M-V": -0.02}, {"member": "bare C54-TiSi₂(001)", "note": "Its binding on TiSi₂(001) has these doubts. The face has rearranged under the bound molecule, in that 3 of its Si–Si and 3 of its Ti–Si bonds parted. The binding includes that, and no barrier to it was searched for.", "r²SCAN+rVV10": -1.86, "rev-vdW-DF2": -1.88, "optB88-vdW": -1.74}, {"member": "bare Co(0001)", "r²SCAN+rVV10": -1.04, "rev-vdW-DF2": -0.89, "optB88-vdW": -0.59}, {"member": "bare Cu(111)", "r²SCAN+rVV10": -0.03, "rev-vdW-DF2": 0.19, "optB88-vdW": 0.39}, {"member": "bare Mo(110)", "note": "Its binding on Mo(110) has these doubts. The bound molecule has a bond far longer than in the gas (Hf–Cl, by 27%), so it's only loosely called whole.", "r²SCAN+rVV10": -2.11, "rev-vdW-DF2": -2.05, "optB88-vdW": -1.7}, {"member": "bare Pt(111)", "note": "Its binding on Pt(111) has these doubts. The program warned of the electronic state or energy of the bound molecule (unconfirmed nonmagnetic state).", "r²SCAN+rVV10": -0.86, "rev-vdW-DF2": -0.63, "optB88-vdW": -0.4}, {"member": "bare TiN(100)", "r²SCAN+rVV10": -1.5, "rev-vdW-DF2": -1.4, "optB88-vdW": -1.31}, {"member": "bare W(110)", "note": "Its binding on W(110) has these doubts. The bound molecule has a bond far longer than in the gas (Hf–Cl, by 20%), so it's only loosely called whole.", "r²SCAN+rVV10": -2.16, "rev-vdW-DF2": -2.02, "optB88-vdW": -1.62}, {"member": "bare cubic TaN(100), distorted", "note": "Its binding on TaN(100) has these doubts. The program warned of the electronic state or energy of the bound molecule (changed order). Our TaN(100) has only three planes, which may be too few. ", "r²SCAN+rVV10": -2.54, "rev-vdW-DF2": -2.28, "optB88-vdW": -2.2}, {"member": "wurtzite CoO(0001) with 5.7 bridging OH per nm² (a model of cobalt's native oxide)", "note": "Its binding on oxidised Co has these doubts. The face has rearranged under the bound molecule, in that 2 of its Co–O bonds parted. The binding includes that, and no barrier to it was searched for. On the cobalt oxide, rev-vdW-DF2 and optB88-vdW nearly close the slab's gap (to 0.1 and 0.2 eV, against 0.9 in r²SCAN+rVV10 and 2.6 in HSE06-D3(BJ)), so their values there deserve less trust. For two layers' loss by heat they put the products 0.4 to 1.1 eV (18 to 36%) below r²SCAN+rVV10's, where HSE06-D3(BJ) put them 0.3 eV above.", "r²SCAN+rVV10": -1.54, "rev-vdW-DF2": -1.35, "optB88-vdW": -1.35, "HSE06-D3(BJ)": -1.62}], "agreement": {"margin": 0.05, "all methods": {"on_each_member's_sign": {"agree": 12, "disagree": 1, "too_close_to_tell": 3}, "on_each_pair's_order": {"agree": 108, "disagree": 3, "too_close_to_tell": 9}}, "rev-vdW-DF2 against r²SCAN+rVV10": {"on_each_member's_sign": {"agree": 13, "disagree": 0, "too_close_to_tell": 3}, "on_each_pair's_order": {"agree": 113, "disagree": 2, "too_close_to_tell": 5}, "mean_difference": 0.0775, "mean_absolute_difference_as_percent_of_the_mean_size": 16.2, "mean_absolute_difference_in_changes_between_members_as_percent_of_their_mean_size": 18.9}, "optB88-vdW against r²SCAN+rVV10": {"on_each_member's_sign": {"agree": 14, "disagree": 0, "too_close_to_tell": 2}, "on_each_pair's_order": {"agree": 110, "disagree": 2, "too_close_to_tell": 8}, "mean_difference": 0.206, "mean_absolute_difference_as_percent_of_the_mean_size": 25.7, "mean_absolute_difference_in_changes_between_members_as_percent_of_their_mean_size": 24.6}, "HSE06-D3(BJ) against r²SCAN+rVV10": {"on_each_member's_sign": {"agree": 5, "disagree": 0, "too_close_to_tell": 1}, "on_each_pair's_order": {"agree": 14, "disagree": 0, "too_close_to_tell": 1}, "mean_difference": -0.0417, "mean_absolute_difference_as_percent_of_the_mean_size": 28.3, "mean_absolute_difference_in_changes_between_members_as_percent_of_their_mean_size": 22.5}, "ωB97M-V against r²SCAN+rVV10": {"on_each_member's_sign": {"agree": 2, "disagree": 0, "too_close_to_tell": 1}, "on_each_pair's_order": {"agree": 3, "disagree": 0}, "mean_difference": 0.0167, "mean_absolute_difference_as_percent_of_the_mean_size": 8.2, "mean_absolute_difference_in_changes_between_members_as_percent_of_their_mean_size": 8.9}}}]}